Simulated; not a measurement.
{"formula": "Zr5O2", "space_group": "C2/c", "property": "plasma frequency and Fermi velocity", "method": {"name": "r²SCAN", "program": "The DFT code and BoltzTraP2 26.3.1", "known_error": "In our tests on 28 metals, its plasma frequencies missed the measured ones by 13% in the median and were mostly too high, most of all in the magnets Fe and FeSn, at 1.7 and 2.6 times the measured."}, "notes": ["BoltzTraP2 interpolated the bands from 1814 irreducible k-points. The sums over the Fermi surface are at 300 K, without spin–orbit coupling. The plasma frequency is Drude's, unscreened. All electrons are taken to have one mean free path λ, which isn't calculated. Correlations that make electrons heavier are left out."], "structure": {"cell": {"a": 14.263, "b": 5.661, "c": 6.132, "beta": 104.74}, "sites": [["Zr", "4e", 0, 0.0923, 0.25], ["Zr", "8f", 0.1028, 0.4201, 0.9547], ["Zr", "8f", 0.1999, 0.0812, 0.6495], ["O", "8f", 0.151, 0.2462, 0.2995]], "relaxed_in": "r²SCAN", "starting_structure": "a calculated one from the Open Quantum Materials Database"}, "values": {"plasma_frequency_eV": 1.97, "rms_fermi_velocity_1e5_m_per_s": 2.74, "resistivity_times_mean_free_path_1e-16_ohm_m2": 36.9, "lowest_plasma_frequency_eV": 1.72, "highest_plasma_frequency_eV": 2.35, "resistivity_times_mean_free_path_along_best_axis_1e-16_ohm_m2": 26.9, "resistivity_times_mean_free_path_along_worst_axis_1e-16_ohm_m2": 47.1}, "ground_state": {"method": "r²SCAN", "program": "dft", "energy_above_hull_meV_per_atom": 6, "magnetic_order": "none"}, "notes_on_the_results": {"notes": ["The plasma frequency is 2.35 eV at 37° from c, 1.78 along b and 1.72 at 37° from the normal to the bc plane, with a root mean square of 1.97.", "The resistivity times λ is 26.9 × 10⁻¹⁶ Ω m² at 37° from c, 43.4 along b and 47.1 at 37° from the normal to the bc plane, with a harmonic mean of 36.9."]}, "run_times": {"this_property": ["r²SCAN single point with band energies, 7 runs (14 atoms, 243 k-points): from 14 s (bands at 104 k-points) to 61 s (bands at 1,814 k-points) on 16 vCPUs (AMD EPYC), summing to 3.2 min.", "BoltzTraP2, band interpolation and Boltzmann transport, 4 runs (14 atoms, 8 bands): from 3 s (104 irreducible k-points) to 13 s (1,814 irreducible k-points) on 4 vCPUs (Intel Xeon), summing to 24 s.", "Together these used 53 vCPU-minutes."]}}